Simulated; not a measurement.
{"material": "amorphous SiO₂/largely crystalline HfO₂ with an oxide layer of 75% P and 25% Pr", "family": "dipole layers between amorphous silica and largely crystalline hafnia", "design": {"dopant": "P", "codopant": "Pr", "share": 25}, "added_cations_1e14_per_cm2": {"P": 5.44, "Pr": 1.81}, "method": "Learned potentials made this structure. NEP89 quenched the two films, and PET-MAD relaxed them, and then, with every mass set to 25 u, melted the middle of the stack at 5000 K, held it at 3200 K for 4.5 ps, cooled it to 1400 K in 9 ps and then to 100 K, and relaxed it. r²SCAN in our DFT code at 500 eV (PAW, Γ point, dipole correction) then relaxed it for up to 12 steps, towards 0.12 eV/Å. Atoms tagged 0 stayed where the potentials put them, and those tagged 2 moved as one body. The undoped stacks' and crystalline oxides' values were calculated beforehand in our DFT code, with the same PAW files. A threshold shift is the vacuum step of a blank, which is the same stack with a layer of HfO₂, less this stack's. The learned potential is poor for open 4f shells, so it melted La in place of Pr, and only the DFT relaxation tells the two apart. There Pr is trivalent, with its 4f electrons held in the core, so their levels are left out of the gap. In trials with P alone, no chain of bonds joined the silica to the hafnia in 3 of 16 cells. The shift of such a cell is that of two separate faces with the oxide between them, and not of a bonded gate stack.", "check_against_measurements": "This method missed its check: for six elements, differences between mean shifts were 0.32 V off, where 0.25 was allowed and predicting no change gives 0.44. That supports a large change's direction, and not its size. The other quantities are unchecked. No measured shift was compared for P. No measured shift was compared for Pr.", "limits": "There is no silicon channel, gate metal or fixed charge, and the layer was put at the interface by hand. The potentials have no explicit long-range electrostatics. PET-MAD's energies favour large dipoles more than r²SCAN's do, so it probably exaggerates differences between layers. The slab's free faces can set its gap. The melt's height is fixed by an assumed volume for each oxide, which the added thickness mostly repeats.", "note": "This is one small glass. Its step scatters from glass to glass by 0.6 to 1.2 V, depending on the layer, so only the mean of many is a prediction. A state's shares are as our DFT code divides it among the atoms, and another division would give other shares.", "caution": "Some of these results are doubtful; see the notes after them.", "zero_of_the_shifts": "The blank only adds HfO₂ to HfO₂, which should shift nothing, yet its vacuum step lies 0.26 ± 0.05 V from that of the stack with no layer, for an unknown cause. So the zero of these shifts is unsure by about that much, and those from the blank were mostly more negative than the measured ones.", "threshold_shift_of_all_cells_V": {"mean": -0.481, "standard_error": 0.098, "cells": 127, "mean_from_the_stack_with_no_layer": -0.208}, "r2SCAN": {"vacuum_step_hafnia_less_silica_eV": -0.196, "slab_gap_eV": 4.265, "highest_filled_state_shares": {"O": 0.95, "Si": 0.0, "Hf": 0.04, "P": 0.0, "Pr": 0.01}, "lowest_empty_state_shares": {"O": 0.7, "Si": 0.26, "Hf": 0.02, "P": 0.01, "Pr": 0.01}, "threshold_shift_V": -1.393, "largest_force_left_eV_per_angstrom": 0.552, "dopants": {"P": {"effective_coordination_number": 3.83, "oxygen_bond_angstrom": 1.535, "share_of_its_oxygens_on_Si": 0.23, "share_of_its_oxygens_on_Hf": 0.45}, "Pr": {"effective_coordination_number": 4.48, "oxygen_bond_angstrom": 2.359, "share_of_its_oxygens_on_Si": 0.1, "share_of_its_oxygens_on_Hf": 0.4}}, "Si_O_Si_bridges": 45, "oxygens_on_one_Si": 6, "O_O_bonds": 0}, "structure_from_the_learned_potentials": {"cell_angstrom": [10.5, 10.5, 30.0], "elements": "O Si O O Si O O O O O O O Si Si O O Si Si O O Si O O O O O O Si Si O Si Si O Si Si Si O Si O O O Si Si O O O O O Si Si O O Si Si O O O O O O Si O O O O Si O O O O Si O O O O Hf O O Hf O O O O O O O Hf O O O O O O Hf O O O O Hf O O O Hf Hf O O Hf Hf O O O O O O O O Hf O Hf O Hf Hf O Hf O Hf O Hf O Hf Hf O Hf O O Hf O Hf Hf O O Hf O Hf O O O P Pr O O P O O O P O O P O P O O O O Pr O O P O", "tags": "11101010001001110000010010011111101100010101111100010010000101001011001012222211221111222121212211221211112221111112122212222121211121212221121111111111111111111111111111", "positions_angstrom": [[0.163, 7.288, 11.747], [2.079, 9.388, 13.08], [8.881, 3.017, 11.547], [10.174, 3.996, 5.157], [4.686, 2.102, 11.124], [6.128, 1.006, 5.635], [5.544, 1.49, 9.967], [4.032, 7.667, 8.258], [0.287, 7.834, 7.473], [8.171, 8.088, 7.822], [4.42, 0.765, 12.02], [9.475, 1.37, 5.548], [5.433, 10.312, 6.529], [3.472, 4.29, 9.492], [9.939, 8.746, 9.807], [8.484, 0.531, 12.282], [9.619, 8.668, 8.222], [2.504, 10.096, 6.79], [2.319, 4.42, 5.535], [2.261, 8.677, 5.988], [0.765, 8.012, 5.928], [7.049, 7.11, 9.964], [1.303, 0.606, 6.418], [10.314, 9.224, 5.317], [8.11, 7.558, 12.427], [5.412, 8.695, 6.211], [7.575, 3.194, 5.459], [2.099, 4.744, 11.876], [4.628, 9.658, 11.748], [4.829, 5.007, 10.058], [6.742, 7.393, 11.54], [8.799, 1.389, 11.015], [10.343, 4.168, 9.701], [4.936, 7.294, 6.954], [5.048, 4.833, 11.68], [10.388, 3.101, 10.901], [6.409, 2.52, 7.761], [6.594, 1.3, 8.822], [6.242, 6.45, 7.401], [10.404, 1.522, 10.499], [8.523, 5.543, 8.381], [0.7, 8.484, 10.747], [10.264, 0.127, 6.202], [7.994, 1.168, 9.602], [2.258, 5.098, 10.279], [3.574, 8.94, 12.753], [5.975, 6.069, 12.132], [6.0, 8.806, 11.871], [9.132, 2.937, 5.865], [0.816, 5.0, 5.789], [6.099, 10.469, 8.012], [2.0, 7.897, 10.003], [6.217, 2.586, 6.136], [9.75, 4.507, 8.254], [1.102, 3.468, 11.933], [9.269, 3.171, 7.469], [0.504, 5.069, 7.387], [4.152, 6.164, 6.077], [0.719, 6.55, 5.225], [4.189, 9.361, 10.24], [3.755, 4.588, 6.308], [3.6, 4.851, 12.459], [2.544, 9.824, 8.383], [3.454, 4.271, 7.872], [1.184, 9.661, 11.754], [7.463, 6.754, 8.394], [3.441, 2.833, 10.303], [5.499, 3.279, 11.924], [3.888, 0.28, 6.388], [4.923, 3.544, 5.809], [3.21, 8.645, 9.22], [9.679, 10.195, 7.664], [10.413, 3.68, 17.251], [2.663, 2.407, 22.823], [10.437, 2.399, 23.018], [4.067, 7.648, 23.313], [2.695, 0.65, 24.774], [7.947, 0.651, 24.775], [1.62, 2.723, 17.246], [1.189, 0.691, 20.75], [10.431, 5.895, 23.022], [7.941, 4.15, 24.789], [9.087, 4.23, 21.127], [6.535, 3.981, 20.991], [7.944, 0.512, 15.625], [9.759, 6.734, 14.03], [9.314, 4.146, 23.314], [2.691, 4.147, 24.784], [0.256, 0.644, 24.833], [7.003, 5.808, 16.654], [2.654, 5.893, 22.826], [2.736, 6.576, 18.67], [7.904, 5.893, 22.828], [5.263, 7.901, 19.415], [7.914, 2.409, 22.828], [10.437, 9.394, 23.014], [3.469, 4.2, 21.191], [1.329, 9.161, 18.785], [1.404, 2.398, 24.406], [7.944, 7.646, 24.779], [9.133, 7.586, 21.061], [5.502, 7.653, 24.843], [2.531, 5.92, 20.749], [0.161, 0.572, 18.888], [9.411, 9.383, 19.213], [6.377, 3.67, 17.861], [4.067, 4.15, 23.313], [6.656, 2.401, 24.41], [5.183, 9.398, 23.022], [2.171, 1.354, 18.639], [6.63, 7.577, 20.916], [4.526, 0.416, 14.756], [8.602, 0.59, 21.218], [1.611, 3.645, 19.315], [2.301, 4.773, 16.873], [0.252, 7.647, 24.838], [2.823, 2.328, 20.449], [5.507, 0.65, 24.836], [9.319, 7.644, 23.31], [5.5, 4.15, 24.842], [7.416, 5.653, 20.831], [4.073, 0.652, 23.31], [2.692, 7.646, 24.781], [6.651, 5.899, 24.414], [5.188, 2.402, 23.02], [7.96, 2.486, 20.748], [5.18, 5.901, 23.027], [0.11, 7.652, 19.638], [2.661, 9.397, 22.825], [10.201, 4.252, 19.118], [7.926, 9.248, 20.608], [2.649, 2.079, 15.502], [1.403, 9.394, 24.406], [3.822, 0.689, 21.217], [7.913, 9.397, 22.826], [2.96, 8.737, 17.541], [0.249, 4.145, 24.84], [9.324, 0.646, 23.308], [6.654, 9.398, 24.408], [1.444, 7.908, 21.032], [3.958, 7.417, 21.064], [1.4, 5.894, 24.41], [3.82, 9.341, 19.289], [2.476, 9.658, 20.744], [9.549, 2.291, 19.421], [4.832, 8.111, 17.353], [0.27, 1.107, 16.979], [8.593, 7.994, 13.861], [6.319, 9.886, 16.49], [6.644, 1.727, 19.417], [7.529, 7.99, 14.875], [6.851, 5.186, 17.957], [1.449, 8.027, 13.798], [1.328, 5.652, 13.069], [5.935, 5.898, 19.018], [3.12, 0.674, 15.161], [9.548, 9.152, 13.822], [6.649, 9.312, 19.044], [5.637, 2.352, 18.447], [2.021, 0.205, 14.018], [0.542, 6.942, 13.201], [4.375, 2.806, 19.142], [8.188, 5.167, 18.856], [0.382, 6.245, 17.914], [2.747, 10.2, 16.291], [9.508, 0.941, 14.436], [5.396, 1.431, 17.293], [2.086, 7.255, 16.417], [1.86, 6.105, 17.408], [0.563, 5.74, 20.317]]}, "structure_after_r2SCAN": {"cell_angstrom": [10.5, 10.5, 30.0], "elements": "O Si O O Si O O O O O O O Si Si O O Si Si O O Si O O O O O O Si Si O Si Si O Si Si Si O Si O O O Si Si O O O O O Si Si O O Si Si O O O O O O Si O O O O Si O O O O Si O O O O Hf O O Hf O O O O O O O Hf O O O O O O Hf O O O O Hf O O O Hf Hf O O Hf Hf O O O O O O O O Hf O Hf O Hf Hf O Hf O Hf O Hf O Hf Hf O Hf O O Hf O Hf Hf O O Hf O Hf O O O P Pr O O P O O O P O O P O P O O O O Pr O O P O", "tags": "11101010001001110000010010011111101100010101111100010010000101001011001012222211221111222121212211221211112221111112122212222121211121212221121111111111111111111111111111", "positions_angstrom": [[0.16, 7.154, 11.687], [1.981, 9.3, 12.982], [8.772, 3.128, 11.509], [10.174, 3.996, 5.157], [4.627, 2.019, 11.086], [6.128, 1.006, 5.635], [5.41, 1.487, 9.842], [4.032, 7.667, 8.258], [0.287, 7.834, 7.473], [8.171, 8.088, 7.822], [4.398, 0.672, 11.98], [9.475, 1.37, 5.548], [5.433, 10.312, 6.529], [3.444, 4.243, 9.499], [9.885, 8.664, 9.802], [8.224, 0.71, 12.513], [9.619, 8.668, 8.222], [2.504, 10.096, 6.79], [2.319, 4.42, 5.535], [2.261, 8.677, 5.988], [0.765, 8.012, 5.928], [6.995, 7.087, 9.942], [1.303, 0.606, 6.418], [10.314, 9.224, 5.317], [8.089, 7.452, 12.353], [5.412, 8.695, 6.211], [7.575, 3.194, 5.459], [2.092, 4.68, 11.866], [4.578, 9.559, 11.746], [4.82, 4.914, 10.059], [6.691, 7.305, 11.525], [8.639, 1.459, 11.206], [10.35, 4.088, 9.672], [4.936, 7.294, 6.954], [5.038, 4.723, 11.68], [10.304, 3.076, 10.931], [6.409, 2.52, 7.761], [6.594, 1.3, 8.822], [6.242, 6.45, 7.401], [10.257, 1.467, 10.691], [8.523, 5.543, 8.381], [0.659, 8.383, 10.709], [10.264, 0.127, 6.202], [7.902, 1.172, 9.738], [2.252, 5.087, 10.279], [3.433, 8.756, 12.579], [5.956, 5.971, 12.115], [5.938, 8.694, 11.934], [9.132, 2.937, 5.865], [0.816, 5.0, 5.789], [6.099, 10.469, 8.012], [1.98, 7.867, 9.956], [6.217, 2.586, 6.136], [9.75, 4.507, 8.254], [1.05, 3.451, 11.912], [9.269, 3.171, 7.469], [0.504, 5.069, 7.387], [4.152, 6.164, 6.077], [0.719, 6.55, 5.225], [4.236, 9.309, 10.202], [3.755, 4.588, 6.308], [3.59, 4.752, 12.452], [2.544, 9.824, 8.383], [3.454, 4.271, 7.872], [1.052, 9.587, 11.699], [7.463, 6.754, 8.394], [3.361, 2.789, 10.317], [5.472, 3.165, 11.901], [3.888, 0.28, 6.388], [4.923, 3.544, 5.809], [3.202, 8.635, 9.216], [9.679, 10.195, 7.664], [9.783, 2.511, 16.78], [1.909, 1.266, 22.455], [9.683, 1.258, 22.65], [3.313, 6.508, 22.945], [1.941, -0.491, 24.406], [7.193, -0.49, 24.406], [1.16, 1.719, 17.031], [0.425, -0.465, 20.363], [9.677, 4.754, 22.654], [7.187, 3.009, 24.421], [8.412, 3.103, 20.731], [5.877, 2.884, 20.616], [7.542, -0.31, 16.294], [9.707, 6.588, 13.948], [8.56, 3.005, 22.946], [1.937, 3.006, 24.416], [-0.498, -0.497, 24.465], [6.242, 4.448, 16.199], [1.9, 4.752, 22.458], [2.031, 5.504, 18.332], [7.15, 4.752, 22.46], [4.526, 6.736, 19.035], [7.16, 1.268, 22.46], [9.684, 8.253, 22.646], [2.704, 3.079, 20.837], [0.657, 8.087, 18.362], [0.651, 1.257, 24.038], [7.19, 6.506, 24.411], [8.398, 6.434, 20.636], [4.748, 6.512, 24.475], [1.769, 4.809, 20.379], [-0.496, -0.536, 18.482], [8.732, 8.297, 18.858], [5.712, 2.42, 17.597], [3.313, 3.009, 22.945], [5.902, 1.26, 24.042], [4.43, 8.257, 22.653], [1.557, 0.223, 18.359], [5.892, 6.438, 20.541], [4.568, -0.153, 14.598], [7.926, -0.545, 20.856], [0.913, 2.548, 18.928], [1.615, 3.801, 16.483], [-0.501, 6.506, 24.47], [2.104, 1.198, 20.16], [4.753, -0.491, 24.468], [8.565, 6.504, 22.942], [4.746, 3.009, 24.474], [6.75, 4.55, 20.442], [3.319, -0.489, 22.941], [1.938, 6.506, 24.413], [5.897, 4.758, 24.045], [4.434, 1.261, 22.652], [7.304, 1.354, 20.402], [4.426, 4.76, 22.659], [-0.6, 6.565, 19.204], [1.908, 8.256, 22.457], [9.486, 3.139, 18.672], [7.226, 8.115, 20.242], [2.792, 1.391, 15.792], [0.65, 8.253, 24.038], [3.083, -0.445, 20.857], [7.16, 8.256, 22.458], [2.361, 7.857, 17.112], [-0.504, 3.004, 24.472], [8.57, -0.495, 22.94], [5.9, 8.258, 24.04], [0.694, 6.787, 20.634], [3.21, 6.286, 20.697], [0.646, 4.753, 24.042], [3.138, 8.227, 18.939], [1.752, 8.519, 20.363], [8.87, 1.177, 18.993], [4.136, 7.023, 16.998], [-0.054, 0.062, 16.565], [8.474, 7.762, 13.847], [5.872, 8.783, 16.287], [5.857, 0.554, 19.288], [7.382, 7.429, 14.788], [6.137, 3.962, 17.566], [1.29, 8.009, 13.774], [1.366, 5.609, 13.066], [5.251, 4.747, 18.588], [3.186, 0.094, 15.104], [9.222, 9.036, 13.974], [5.962, 8.128, 18.672], [4.92, 1.167, 18.246], [2.095, 0.114, 13.875], [0.504, 6.841, 13.161], [3.646, 1.726, 18.832], [7.505, 4.016, 18.416], [-0.309, 5.231, 17.47], [2.705, 9.307, 15.846], [8.82, 0.749, 14.994], [4.716, 0.128, 17.199], [1.448, 6.315, 16.083], [1.192, 5.131, 17.033], [-0.179, 4.626, 19.868]]}, "notes_on_the_results": {"known_limit": "Where our DFT code holds a lanthanide's 4f shell in the core, it uses pslibrary's PAW files with an added f projector. That projector was set by agreement with VASP, so a repeat in VASP isn't wholly independent. "}, "run_times": ["melt and quench of 2 cells with the learned potential PET-MAD, 64 runs (170 atoms): 2,153 to 7,219 s each on 4 vCPUs (AMD EPYC, Intel Xeon).", "r²SCAN relaxation in our DFT code, 128 runs (170 atoms): 154 to 1,458 s each on 16 vCPUs (AMD EPYC, Intel Xeon).", "HSE06 single point in our DFT code, 4 runs (170 atoms): 589 to 889 s each on 16 vCPUs (AMD EPYC, Intel Xeon)."]}